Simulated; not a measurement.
{"formula": "K3PaNp2O9", "space_group": "C2", "property": "relaxed structure and formation energy", "method": {"name": "r²SCAN+U (U = 1 eV on Np)", "program": "dft", "known_error": "On 18 oxides and halides of Np and Pu in our tests, each left out of the fit of its elements' energies, it missed measured formation enthalpies by 0.04 eV per atom on average, but, partly against estimated enthalpies, it put some halides 0.05 to 0.27 too low."}, "notes": ["A learned potential took the relaxation's first steps, and DFT finished it. No distortion of lower symmetry was looked for, except any that an order of spins or orbitals brings, so the crystal may be unstable against one.", "The values with spin–orbit coupling rest on a further run, with no atom moved and the spins started along c. All the others leave it out.", "The hull is built from a list of measured and predicted phases of these elements, in the same method. Most of those were relaxed by a learned potential and then loosely by DFT, which in a few left the potential's cell as it was.", "The energies of the metals with a U, and of O₂, F₂ and Cl₂, each have a shift that is fitted to measured formation enthalpies.", "A label such as K1 counts that element's sites, in the structure's order.", "The formation energy is relative to bcc K, tetragonal Pa, Np's fitted energy and O₂'s fitted energy.", "Our list of phases has no other structure of this formula, so none was compared.", "Few compounds of Pa have been made, so a missing competing phase is likelier than usual.", "The moments on neptunium are the spins alone, without the orbital moment, which opposes the spin and is usually as large or larger. The real moments on neptunium, and their order, may be quite different, or they may vanish.", "Protactinium and neptunium have no stable isotopes, so this crystal is radioactive.", "Its gap is called direct or indirect in the zone of the magnetic cell, which is twice as large as the crystal's primitive cell and folds its bands.", "The formation energy isn't corrected for spin–orbit coupling.", "In our tests on NpO₂ and PuO₂, the gap in r²SCAN+U was 0.9 to 1.4 eV too narrow (against the measured gaps in McCleskey et al., J. Appl. Phys. 113, 013515, 2013).", "With spin–orbit coupling a gap in r²SCAN+U is usually too narrow, so it needn't be nearer the real one than the gap without.", "r²SCAN+U can choose the wrong magnetic order, or give one to a crystal that really has none."], "caution": "Some of these results are doubtful; see the notes after them.", "structure": {"cell": {"a": 10.59, "b": 6.119, "c": 7.45, "beta": 90.1}, "sites": [["K", "2a", 0, 0, 0], ["K", "4c", 0.1663, 0.4967, 0.6683], ["Pa", "2b", 0, 0.9955, 0.5], ["Np", "4c", 0.1664, 0.4984, 0.1652], ["O", "2a", 0, 0.5126, 0], ["O", "4c", 0.0837, 0.2343, 0.331], ["O", "4c", 0.0873, 0.7293, 0.3326], ["O", "4c", 0.1644, 0.9877, 0.6709], ["O", "4c", 0.2455, 0.2763, 0.9985]], "relaxed_in": "r²SCAN+U (U = 1 eV on Np)", "before_relaxation": {"source": "a calculated one from the Alexandria database", "space_group": "P-3m1", "cell": {"a": 6.117, "c": 7.495}, "sites": [["K", "1a", 0, 0, 0], ["K", "2d", "1/3", "2/3", 0.3321], ["Pa", "1b", 0, 0, 0.5], ["Np", "2d", "1/3", "2/3", 0.8363], ["O", "3e", 0.5, 0, 0], ["O", "6i", 0.1681, 0.8319, 0.6692]]}}, "values": {"formation_energy_eV_per_atom": -3.107, "energy_above_hull_meV_per_atom": 24, "band_gap_eV": 1.82, "gap_is_direct": false, "least_direct_gap_eV": 1.84, "density_g_per_cm3": 6.65, "volume_Å3_per_atom": 16.09, "magnetic_order": "antiferromagnetic", "kind_of_order_is_decided_in_this_method": true, "net_moment_μB_per_formula_unit": 0.0, "band_gap_with_spin_orbit_eV": 1.53, "dimensions_of_bonding": 3, "is_polar": true, "nearest_neighbours_Å": {"Np–O": 2.02, "Pa–O": 2.12, "K–O": 2.93}, "neighbours": {"K1 and K2": "12 O at 2.93 to 3.16 Å [KO₁₂ cuboctahedron]", "Pa": "6 O (2 at 2.12, 2 at 2.16 and 2 at 2.25 Å) [PaO₆ octahedron]", "Np": "6 O at 2.02 to 2.29 Å [NpO₆ octahedron, uneven bonds]", "O1": "2 Np at 2.15 Å (175° apart) and 4 K (1 at 2.98, 2 at 3.04 and 1 at 3.14 Å)", "O2, O3 and O4": "1 Pa at 2.12 to 2.25 Å, 1 Np at 2.06 to 2.22 Å and 4 K at 2.99 to 3.12 Å", "O5": "2 Np at 2.02 and 2.29 Å (174° apart) and 4 K at 2.93 to 3.16 Å"}, "shortest_distances_of_other_pairs_Å": {"K–Np": 3.7, "K–Pa": 3.72}, "lowest_mixture_of_other_formulas": [{"formula": "K2NpO4", "space_group": "I4/mmm", "share_of_atoms": 0.467, "formation_energy_eV_per_atom": -2.67, "structure_is_from": "the Materials Project"}, {"formula": "KPaO3", "space_group": "Pm-3m", "share_of_atoms": 0.333, "formation_energy_eV_per_atom": -3.456, "structure_is_from": "the Materials Project"}, {"formula": "NpO2", "space_group": "Fm-3m", "share_of_atoms": 0.2, "formation_energy_eV_per_atom": -3.662, "structure_is_from": "the Materials Project"}], "energy_above_that_mixture_meV_per_atom": 24}, "notes_on_the_results": {"notes": ["The crystal's relaxation began in space group P-3m1 with 15 atoms in the primitive cell, and didn't keep that symmetry.", "Through its 6 O, Pa shares corners with 6 Np. Through its 6 O, Np shares corners with 3 Pa and 3 Np (Np–O–Np 174 to 175°). That count leaves out K.", "Occupations of the f shells' natural orbitals, out of 1 for each spin, with U = 1 eV on Np: Np, majority 0.99 × 2, 0.36, 0.25, 0.16, 0.10, 0.09 and minority 0.22, 0.17, 0.14, 0.09, 0.08, 0.05, 0.00. These 5f orbitals are found without spin–orbit coupling, which would mix them, so the real states are combinations of them.", "The electrons with a U may settle in several states, and this is the lowest that a search found in this cell. The orbitals with a U have less symmetry than the starting structure, and the atoms were free to follow. An order of f orbitals can distort a crystal far more here than it really does."]}, "run_times": {"relaxation_and_ground_state": ["The learned potential PET-OMat, first guess at the structure, which DFT may not use (15 atoms): 8 s on 4 vCPUs (Intel Xeon).", "r²SCAN+U single point, 22 runs: from 25 s (15 atoms, 36 k-points, light settings) to 5.8 min (30 atoms, 12 k-points, spin-polarised, light settings) on 4 vCPUs (Intel Xeon), summing to 48 min.", "r²SCAN+U single point, 6 runs (spin-polarised): from 49 s (15 atoms, 36 k-points) to 6.6 min (30 atoms, 72 k-points) on 16 vCPUs (Intel Xeon), summing to 15 min.", "r²SCAN+U search for the lowest filling of the orbitals, 3 runs (spin-polarised, light settings): from 28 s (15 atoms, 18 k-points) to 1.9 min (30 atoms, 8 k-points) on 4 vCPUs (Intel Xeon), summing to 3.5 min.", "r²SCAN+U relaxation, 2 runs (15 atoms, 36 k-points, spin-polarised): 3.0 min (10 steps) and 6.4 min (21 steps) on 16 vCPUs (Intel Xeon).", "r²SCAN+U single point with band energies, 3 runs (30 atoms, spin-polarised): from 79 s (18 k-points, bands at 11 k-points) to 6.7 min (72 k-points, bands at 72 k-points) on 16 vCPUs (Intel Xeon), summing to 14 min.", "r²SCAN+U+SOC single point with band energies (30 atoms, 18 k-points, bands at 11 k-points): 5.6 min on 16 vCPUs (AMD EPYC).", "r²SCAN+U+SOC single point with band energies (30 atoms, 18 k-points, with a search for the band edges over many further k-points): 37 min on 32 vCPUs (Intel Xeon).", "Together these used 35 vCPU-hours."]}}